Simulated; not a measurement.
{"defect": "a dangling bond on Ge, backed by two Ge and one O", "passivant": "F", "place": "0.8 Å into the Ge from interface 1, Ge(001) under GeO₂", "stack": "GeO₂ on Ge(001)", "series": ["one dangling bond's passivants (at H99, a dangling bond on Ge, backed by two Ge and one O) in a stack of GeO₂ on Ge(001), by the passivant", "F on the dangling bonds in a stack of GeO₂ on Ge(001)"], "model": "The clean cell has 193 atoms and is 11.4 × 11.4 Å in the plane. It repeats 18 Å of Ge and 11 Å of amorphous GeO₂, with no vacuum. In the plane the Ge has r²SCAN's lattice constant (a = 5.677 Å). The film is one small, fully bonded network of about 3.6 g/cm³, which stands in for the glass. The channel's atoms with one, two and three bonds to O number 4, 4 and 0 at interface 1, and 1, 4 and 3 at interface 2. The cell is one of 48 networks that were annealed by switching bonds under a model of springs, with six H atoms on chosen sorts of site. The learned potential PET-MAD relaxed the lowest, and r²SCAN chose among eight for a low energy, a clean gap, a small field in the channel and a usual density. The cell was aged until 47 anneals and pushes with PET-MAD proposed nothing that r²SCAN put 0.01 eV lower. r²SCAN then relaxed its atoms and its period. A real interface has many local structures, and this is only one.", "method": "Plane-wave PAW DFT in our DFT code, with waves that fade out about a cutoff of 510 eV and end at 561, the one k-point (¼, ¼, ¼) and 0.01 eV of Gaussian smearing. The meta-GGA r²SCAN and the screened hybrid HSE06 each relaxed all the atoms, at a fixed lattice. The learned potential PET-MAD, which knows no charge, relaxed 11 starts of the bare defect and 40 with the passivant, and proposed their forms. Rough neutral single points, and then the relaxed states' orbitals, suggested which charges could be stable with the Fermi level between about -1.6 and 1.6 eV on HSE06's scale below. No charge past ±4 was tried, nor past ±2 in a cell that differs from the clean one only by an O atom or an added H. r²SCAN relaxed the likeliest forms, and any that were built by rule, with the charge +1, 0 or −1 when bare and 0 with the passivant. In each charge that the passivated one held, it also relaxed any new form among the lowest two that another learned potential found from those forms and 32 or more distortions. For the passivated defect that search had two rounds, whose starts and forms are counted together, repeats included. The second had more and other distortions, and handed up to twice as many forms to r²SCAN. HSE06 relaxed the lowest of them, and further starts. Each charge's lowest state was then solved again with a free spin and a search for lower electronic states. A charge counts only if it stays at the defect, and its periodic images are removed by this study's own solution of Komsa and Pasquarello's model for layered dielectrics. The single points are only of the charges that HSE06 holds. So small a cell can't show a shallow level. A layer's band edges are calculated apart, in the same functional on a k-mesh, and lined up by the potential at its inner atoms. They are the bulk material's, and lack a thin layer's confinement, though a monolayer's are those of the lone sheet. A crystal's have r²SCAN's shift from spin–orbit coupling, which nothing else has, and a glass's lie in the tails of its bands. No energy has vibrations or temperature.", "known_errors": "Against 10 measured activation energies of H₂'s reaction with dangling bonds and of the H's loss, with zero-point terms, HSE06 was 0.35 eV off on average (16% of their size). That missed our marks, but beat predicting no change between like cases. The others' mean misses were: HISS 0.36 eV (17%), r²SCAN 0.39 eV (18%). At the Si and Ge of a channel, its barriers counted from H₂ in the gas were on average 0.33 eV too low (21%), and its energies to free an H atom 0.48 eV too high (18%). Some of the measured barriers count from H₂ dissolved in the oxide, which could move that first error by 0.1 eV (6%) either way. Those are all in Si, SiGe, SiC or SiO₂, and no other material's, passivant's or step's energy was checked. r²SCAN's anharmonic X–H stretches were on average 2.6% from 12 measured ones, some of them on free surfaces. That failed our check, as it did no better between like cases than predicting no change. Against 10 measured levels of dangling bonds at Si and SiC under SiO₂, HSE06 was 0.58 eV off on average (28% of the gap). That failed our check, as it did no better between like cases than predicting no change. On Si its +1/0 levels were on average 0.31 eV too low (28%), and its 0/−1 levels 0.13 eV too high (12%). On SiC those of a C adatom over a second-layer C, which may not be the measured centre, were 2.01 eV too high (62%). Against 46 measured levels of main-group defects in bulk crystals, placed in the middle of such stacks' channels, HSE06 gave a value for 43, and was 0.13 eV off on average (7% of the gap). That missed our marks, but beat predicting no change between like cases. Against 24 measured levels of transition metals placed likewise, HSE06 was 0.18 eV off on average (13% of the gap). That passed our check. Against 9 measured levels in insulators, which are less surely assigned, HSE06 gave a value for 7, and was 0.54 eV off on average (8% of the insulator's calculated gap), mostly too low. That missed our marks, but beat predicting no change between like cases. Against 36 measured valence offsets at insulators, HSE06 was 0.73 eV off on average (36% of their size), mostly too low. That missed our marks, but beat predicting no change between like cases. HSE06's isotropic hyperfine couplings were a median of 22% from 9 measured ones. That missed our marks, but beat predicting no change between like cases. This stack's HSE06 barrier for holes from Ge into amorphous GeO₂, as a mean over its interfaces, is 0.64 eV (16%) under the median of 3 laboratories' measurements, which span 0.9 eV. A 4×4 k-mesh moved r²SCAN's formation energies of seven defects by up to 0.03 eV (about 1%) in a stack on Si that is 12 Å wide, and a Si vacancy's by 0.18 eV (about 5%) in one of 11 Å. The search for forms had one round unless the method says two, and it can miss a lower one, above all in a glass. After one round, a harder search put some charge over 0.1 eV lower in r²SCAN in 18 of 70 random defects, by 0.55 eV on average (19% of those formation energies) and up to 1.3. After two, a third round did so in 8 of 50 others, by 0.47 eV on average (23% of those formation energies) and up to 1.0. A state with fewer than two unpaired electrons had our DFT code's light search for lower electronic states, and its standard one lowered none of 180 such states. In 139 defects, VASP's r²SCAN levels on the same structures differed by 0.02 eV on average (0.8% of the first layer's HSE06 gap). In 73 cases drawn at random, a wider search from another seed found a passivated form over 0.1 eV lower in r²SCAN for 21, by up to 3.44 eV (74% of its binding energy). In 69 cases, VASP's r²SCAN binding energy on the same structures differed by 0.03 eV on average (0.5%).", "notes": ["The stack was built round an H atom at this site, so a larger passivant may have less room than one that was there as the insulator grew.", "In each charge the search preferred forms in which the passivant stays as a cap on that atom. One with other bonds can be lower.", "The lone interstitial: In HSE06's charge +1 it brings the new bonds Ge53–F194 and Ge62–F194. In HSE06's charge −1 it makes no bond.", "Bare: At a level outside the gap of Ge, one of the two charges would in time give its carrier to those bands. It stays at the defect here, since this thin cell's gap is wider or its own atoms hold it.", "With the passivant: No other charge was run, as no form had an orbital at the defect that could take one in that range. This cell can't show a shallow level."], "conventions": "Edges, levels and orbitals count from each functional's own valence edge of Ge, where that layer comes nearest to the bare defect, though a lone interstitial inside that layer counts from the edge at its own place. A built-in field makes that edge vary with depth, which moves any energy that changes the charge. A binding energy is what it takes to remove the passivant, and a reaction energy is negative where passivation gives energy off. An energy at an edge or at mid-gap has the Fermi level there in Ge, and each defect in its lowest held charge. Atoms keep their numbers in the clean stack, added ones follow those, and z runs across the layers. Each near atom is at its periodic image nearest the defect, so a bond may cross the cell's edge. An IAO charge is an atom's charge in our DFT code's intrinsic atomic orbitals.", "band_edges_eV": {"HSE06": {"Ge": {"valence": 0.0, "conduction": 0.67}, "amorphous GeO₂": {"valence": -3.55, "conduction": 1.64}}, "HISS": {"Ge": {"valence": 0.0, "conduction": 0.93}, "amorphous GeO₂": {"valence": -4.05, "conduction": 2.23}}, "TASK": {"Ge": {"valence": 0.0, "conduction": 0.73}, "amorphous GeO₂": {"valence": -3.13, "conduction": 2.1}}, "r²SCAN": {"Ge": {"valence": 0.0, "conduction": 0.26}, "amorphous GeO₂": {"valence": -2.88, "conduction": 1.06}}, "G₀W₀ from HSE06, in the bulk crystal, on HSE06's scale, with no like correction to the defect's levels": {"known_error": "G₀W₀'s edges aren't shown to be better than the hybrids'.", "Ge": {"valence": -0.51, "conduction": 0.27}}}, "binding_energy_eV": {"against a free F atom": {"with both in charge 0": {"HSE06": 4.52, "HISS": 4.65, "r²SCAN": 4.7}, "at the valence edge": {"HSE06": 4.52, "HISS": 4.58, "r²SCAN": 4.7}, "at mid-gap": {"HSE06": 4.44, "HISS": 4.65, "r²SCAN": 4.62}, "at the conduction edge": {"HSE06": 4.1, "HISS": 4.24, "r²SCAN": 4.49}}, "against interstitial F, as found at one place 7.5 Å into the Ge": {"at the valence edge, where HSE06 gives that the charge +1": {"HSE06": 2.08, "r²SCAN": 1.98}, "at mid-gap, where HSE06 gives that the charge −1": {"HSE06": 1.87, "r²SCAN": 1.77}, "at the conduction edge, where HSE06 gives that the charge −1": {"HSE06": 1.21, "r²SCAN": 1.5}}}, "reaction_energy_at_mid-gap_eV": {"exchanging atoms with F₂ molecules": {"HSE06": -3.66, "HISS": -4.0, "r²SCAN": -3.76}, "from HF, giving off 1/2 H₂": {"HSE06": -0.75, "HISS": -0.96, "r²SCAN": -0.95}}, "effect on the gap of Ge": {"bare, it has a deep level in the gap; with the passivant, it is neutral across the gap": ["HSE06", "HISS", "r²SCAN"]}, "lowest_held_charges_as_the_Fermi_level_rises_through_that_gap": {"bare": {"HSE06": ["0", "−1"], "HISS": ["+1", "0", "−1"], "TASK": ["0", "−1"], "r²SCAN": ["0", "−1"]}, "passivated": {"HSE06": ["0"], "HISS": ["0"], "r²SCAN": ["0"]}}, "charge_transition_levels_eV": {"bare": {"+1/0": {"HSE06": -0.04, "HISS": 0.07, "TASK": -0.28, "r²SCAN": -0.25}, "0/−1": {"HSE06": 0.25, "HISS": 0.52, "TASK": 0.22, "r²SCAN": 0.05}}, "passivated": "No deep level was found."}, "agreement_of_the_functionals": {"spread_of_the_binding_energy_at_mid-gap": "0.21 eV, or 5% of HSE06's binding energy", "all_give_the_reaction_with_the_elements_one_sign": true, "all_give_one_effect_on_the_gap": true}, "bare_at_mid-gap_in_HSE06": [{"charge": "−1", "net_spin_moment_mu_B": 0, "atoms": [{"atom": "Ge91", "bonds_angstrom": {"O165": 1.805, "Ge81": 2.592, "Ge88": 2.62}, "bond_angles_degrees": [89.6, 89.9, 95.8], "iao_charge": 0.42, "iao_charge_in_the_clean_stack": 0.62}], "largest_move_of_a_host_atom_angstrom": {"within 5 Å": 0.58, "beyond": 0.07}, "localised_orbitals": [{"eV": -0.16, "spin": "both", "filling": 1.0, "share_on_the_near_atoms": 0.59, "largest_shares": {"Ge91": 0.23, "Ge88": 0.09, "Ge81": 0.09, "O165": 0.05}}], "included_correction_for_periodic_images_eV": 0.02}], "passivated_in_HSE06": [{"charge": "0", "net_spin_moment_mu_B": 0, "atoms": [{"atom": "F194", "bonds_angstrom": {"Ge91": 1.734}, "iao_charge": -0.51}, {"atom": "Ge91", "bonds_angstrom": {"F194": 1.734, "O165": 1.744, "Ge81": 2.434, "Ge88": 2.467}, "bond_angles_degrees": [98.6, 101.0, 105.5, 111.6, 112.6, 126.2], "iao_charge": 1.0, "iao_charge_in_the_clean_stack": 0.62}], "new_bonds_angstrom": {"Ge91–F194": 1.73}, "largest_move_of_a_host_atom_angstrom": {"within 5 Å": 0.27, "beyond": 0.08}, "included_correction_for_periodic_images_eV": 0.0, "near_atoms_angstrom": {"F194": [0.34, 0.06, 0.79], "Ge91": [-0.34, -0.06, -0.79], "O165": [-1.68, -1.12, -0.42], "Ge81": [1.35, -1.19, -2.14], "O156": [-1.0, 2.28, 1.57], "O145": [1.82, 2.19, 0.88], "Ge88": [-1.5, 1.73, -2.03], "O187": [-1.9, -1.39, 2.5], "Ge126": [0.64, 2.67, 2.09], "O148": [0.94, -1.57, 3.07], "O158": [2.21, -2.8, 0.8], "Ge94": [-2.77, -2.42, -0.87], "Ge90": [3.03, -2.26, -0.67], "Ge117": [-0.66, -1.45, 3.72], "Ge115": [2.36, -2.33, 2.48], "Ge73": [-0.09, -2.6, -3.55], "O147": [0.88, 2.21, 3.76], "Ge80": [-2.97, 0.32, -3.44], "O137": [-0.81, 0.08, 4.51]}}], "run_times": ["r²SCAN relaxation in our DFT code, 24 runs (192 to 194 atoms): 119 to 1,134 s each on 16 vCPUs (AMD EPYC, Intel Xeon, Intel Xeon 6975P-C).", "search of the defect's forms with the learned potential PET-MAD, 5 runs (192 to 194 atoms): 107 to 201 s each on 16 vCPUs (AMD EPYC, Intel Xeon).", "r²SCAN single point with a search for lower states in our DFT code, 7 runs (192 to 194 atoms): 159 to 390 s each on 16 vCPUs (AMD EPYC, AMD EPYC 9755, Intel Xeon).", "r²SCAN rough single points on the proposed forms in our DFT code, 7 runs (192 to 194 atoms): 117 to 265 s each on 16 vCPUs (AMD EPYC, Intel Xeon).", "HSE06 relaxation in our DFT code, 5 runs (193 to 194 atoms): 228 to 725 s each on 32 vCPUs (AMD EPYC, Intel Xeon).", "HSE06 single point with a search for lower states in our DFT code, 4 runs (192 to 193 atoms): 43 to 56 s each on one H200.", "HSE06 relaxation in our DFT code, 3 runs (192 atoms): 20 to 33 s each on one H200.", "HISS single point with a search for lower states in our DFT code, 4 runs (192 to 193 atoms): 60 to 87 s each on one H200.", "TASK single point with a search for lower states in our DFT code, 4 runs (192 to 193 atoms): 150 to 266 s each on 16 vCPUs (AMD EPYC).", "relaxations with a learned potential, and not DFT, 6 runs (193 to 194 atoms): 3 to 13 s each on one shared H100.", "HSE06 single point with a search for lower states in our DFT code, 3 runs (193 to 194 atoms): 1,454 to 1,914 s each on 32 vCPUs (Intel Xeon).", "HISS single point with a search for lower states in our DFT code (193 atoms): 3,388 s on 32 vCPUs (Intel Xeon)."]}